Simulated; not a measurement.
{"formula": "Np2O5", "space_group": "P2/c", "property": "orbital make-up of the electronic states", "method": {"name": "r²SCAN+U (U = 1 eV on Np), with Löwdin's projections of the states", "program": "dft", "known_error": "We haven't tested it with a U on an f shell, and without a U another choice of orbitals often changes a share by 10 to 60% of itself, and typically moves a centre by 0.1 eV, or by 0.3 for an early metal's d and 0.7 for a metal's p."}, "notes": ["The DFT code projects the states on free atoms' orbitals, made orthogonal by Löwdin's method, and our own script averages over energy, so counts and shares are approximate.", "A shell's centre is the mean energy of the middle 80% of its filled states, over all its element's atoms, and its marks are the means around their 10% and 90% points. Its count includes its share of the bonds, so a formally empty shell has one too.", "What a shell has below the lowest energy that is counted, as in the 2s bands of N, O and F, is left out, so its count can be short.", "Energies are from the valence-band top, and states are counted down to −12 eV. A shell may have gaps between its marks, so its centre is a mean and needn't be a level. Weight in a distant band can pull a mark far out, and the centre too.", "The U lowers the filled states of the shell that it acts on and raises the empty ones, so these figures depend on its size.", "In reality the 5f states of Np are much changed by spin–orbit coupling and by correlation, which are left out, so their figures are only a rough guide.", "The shares of the highest filled and the lowest empty state are means over any states that are degenerate with them. Those within 0.3 eV can differ, since a flatter band nearby can outweigh that state.", "The rest of the states lies in shells that aren't named, such as most elements' outer s, or in no orbital, as between the atoms. Most metals' empty p shells aren't projected on, so their neighbours' counts and shares take in part of that weight.", "The d shell of Np is wide enough to take in part of the neighbours' states, so its weight in the filled states can be too high.", "The remaining notes are on the crystal's structure and ground state.", "The ground state's moments on neptunium are the spins alone, without the orbital moments that spin–orbit coupling brings. The real moments on neptunium, and their order, may be quite different, or they may vanish.", "With spin–orbit coupling a gap in r²SCAN+U is usually too narrow, so it needn't be nearer the real one than the gap without.", "r²SCAN+U can choose the wrong magnetic order, or give one to a crystal that really has none."], "caution": "The crystal's structure or ground state is in some doubt; see the notes after the results.", "structure": {"cell": {"a": 8.179, "b": 6.624, "c": 9.361, "beta": 116.16}, "sites": [["Np", "2e", 0, 0.2086, 0.25], ["Np", "2f", 0.5, 0.2915, 0.25], ["Np", "4g", 0.2498, 0.2499, 0.7498], ["O", "2e", 0, 0.8502, 0.25], ["O", "2f", 0.5, 0.6505, 0.25], ["O", "4g", 0.1113, 0.2136, 0.4723], ["O", "4g", 0.2078, 0.4565, 0.2406], ["O", "4g", 0.2922, 0.0439, 0.259], ["O", "4g", 0.3832, 0.2861, 0.0277]], "relaxed_in": "r²SCAN+U (U = 1 eV on Np)", "starting_structure": "a measured one from the Crystallography Open Database"}, "values": {"filled_shells": {"Np 6d": {"electrons_per_atom": 1.5, "centre_eV": -4.02, "lower_mark_eV": -5.1, "upper_mark_eV": -2.5}, "Np 5f": {"electrons_per_atom": 3.7, "centre_eV": -1.57, "lower_mark_eV": -3.6, "upper_mark_eV": -0.3}, "O 2p": {"electrons_per_atom": 4.5, "centre_eV": -3.26, "lower_mark_eV": -4.8, "upper_mark_eV": -2.0}}, "shares_within_0.3_eV_of_the_valence_band_top_percent": {"Np 5f": 81, "O 2p": 16, "Np 6d": 2, "the rest": 1}, "shares_within_0.3_eV_of_the_conduction_band_bottom_percent": {"Np 5f": 91, "O 2p": 6, "Np 6d": 1, "the rest": 2}, "shares_of_the_highest_filled_state_percent": {"Np 5f": 73, "O 2p": 23, "Np 6d": 2, "the rest": 2}, "shares_of_the_lowest_empty_state_percent": {"Np 5f": 93, "O 2p": 3, "the rest": 3}, "other_spins_edge_below_the_valence_band_top_eV": 1.05, "other_spins_edge_above_the_conduction_band_bottom_eV": 0.55, "top_and_bottom_have_opposite_spins": false}, "ground_state": {"method": "r²SCAN+U", "program": "dft", "energy_above_hull_meV_per_atom": 0, "magnetic_order": "ferromagnetic", "kind_of_order_is_decided_in_this_method": false}, "notes_on_the_results": {"notes": ["The remaining notes are on the crystal's structure and ground state.", "The crystal's structure is within 0.1 Å of space group C2/c.", "The magnetic order is undecided, since the lowest states are too close to rank with confidence.", "The electrons with a U may settle in several states, and this is the lowest that a search found in this cell."]}, "run_times": {"this_property": ["r²SCAN+U single point with density of states (28 atoms, 48 k-points, 504-point k-mesh for the density of states, spin-polarised): 10 min on 16 vCPUs (AMD EPYC)."]}}